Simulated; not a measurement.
{"property": "hyperfine couplings of a paramagnetic defect, as ESR and ENDOR would see them", "host": "wurtzite AlN", "formula": "AlN", "defect": "Li on a site of Al next to S on a site of N", "symbol": "Li_Al–S_N", "charge": 1, "spin_S": "1", "method": "Every coupling is calculated by DFT, and not measured, in the plane-wave PAW program VASP 6.6.1 (a patched build), with the tensors as in Szász, Hornos, Marsman and Gali (Phys. Rev. B 88, 075202). Each is under its method's name: the screened hybrid HSE06; DD-PBE0, an unscreened hybrid with a share of 1/ε∞ = 0.236 of exact exchange (with ε∞ from r²SCAN in our DFT code); the meta-GGA r²SCAN; or the GGA PBEsol. With less exact exchange a trapped carrier tends to spread further. The cell has 160 sites, on r²SCAN's lattice from our DFT code, with the Γ point alone, a cutoff of 435 eV and the PAW files Al_GW, Li_sv_GW, N and S_GW. The starting structure and the spin came from an earlier search over sites, shapes and spins, in r²SCAN and HSE06 in our DFT code. HSE06 relaxed it at that spin, aiming at forces under 0.05 eV/Å. Each method was then made self-consistent at that one structure and spin, from HSE06's orbitals. To show the one k-point's error, which is probably smaller in the hybrids, PBEsol was also run on a 2×2×2 Monkhorst–Pack mesh. The contact term includes VASP's perturbative term for the core's polarisation at N, which VASP finds with a GGA's potential in every method. It leaves out the frozen core's polarisation at Al and S. No zero-field splitting is given, since this method can't give one for spins on heavier atoms or on separate anions. The calculation is scalar-relativistic, with no spin–orbit coupling, and so has no g shift and no orbital term. It has no vibrations either. Nuclear spins, moments and abundances are from EasySpin's table, after Stone (IAEA INDC(NDS)-0658 and 0650).", "lab_check": "For nuclei other than transition-metal guests' own, the method passed its check against 73 measured couplings of 45 centres: HSE06's median error in a coupling's size was 7%, with 65 within 30%. DD-PBE0's was 7%, r²SCAN's 10% and PBEsol's 19%. HSE06's median error in 16 measured quadrupole couplings' sizes was 8%, and 58 of 71 centres had the point group of their source's model. Signs weren't checked, and many of the measured values were read from abstracts or from others' tables. Another 8 measured centres have no finished calculation.", "known_error": "In tests in HSE06 on a few centres, the largest coupling of the atom with the most spin changed by up to 7% in a cell twice as large (5 centres, in SiC, AlN, Si₃N₄ and HfO₂), by up to 3% with a higher cutoff and finer grids (9 centres), and by under 1% when relaxed further (10). In the first two of those tests, weaker couplings changed by up to 11% and 6%. All of those were at the Γ point. For five more centres in smaller cells of InGaZnO₄, In₂O₃ and ZnO, three of them at a mean-value point, the higher cutoff and finer grids changed none by over 4%. In narrower gaps the spin reaches further, and the errors are larger: for Se⁺ in Si, in PBEsol, 512 sites on a mesh changed the nearest Si's coupling by about 20%, and a weaker one by over a factor of two. Each PAW file was tested on a few small radicals or free ions, against all-electron X2C in PySCF in the same functional, with the coupling's operator by our own code. Each isotope below has VASP's error in a for the worst test with s-like spin, and for the worst with pure p or d spin, whose a comes from polarisation alone, where there was such a test. Those errors are percentages of the all-electron HSE06 value, and a positive one lies on the side away from zero. With p or d spin, much of r²SCAN's and PBEsol's difference from HSE06 in a is this error in the core's treatment, so b and the atoms' spins compare the functionals more fairly. The field gradients weren't tested in that way. Quadrupole couplings of B, Zn, Ga, Ge and In may be somewhat off. Searching 61 defects again, with three times the random moves, found a lower state at 7 of their 183 stable charges (4%).", "definitions": "Couplings are for H = S·A·I, with the state's whole spin S, and include the sign of the isotope's magnetic moment. The isotropic part a is the contact term. The axial part b is half of the dipolar principal value of largest size, so an axial tensor has a + 2b along its axis and a − b across it. At g = 2, 28.0 MHz splits a line by 1 mT. Vzz is the electric field gradient's principal value of largest size, and η is |Vxx − Vyy|/|Vzz|. In the methods other than HSE06, b and Vzz are from the principal values whose axes lie nearest to HSE06's. An atom's spin is the net spin, in electrons, of all the space that is nearer to it than to any other atom, so a vacancy's is shared among its neighbours. The parts by angular momentum are those within its PAW sphere, which misses much of a diffuse orbital and can take in some of a neighbour's. Places are in Å from the defect's middle. They and the axes are in the Cartesian frame of the primitive cell below. A small v is a vacancy.", "notes": ["The quadrupole coupling of Al may be somewhat too small, through its PAW file.", "The quadrupole coupling of Li may be somewhat too large. "], "structure_in_HSE06": {"in_words": "One S lies 0.32 Å from a 4-fold site of N, with 3 Al at 2.22 to 2.25 Å and 1 Li at 2.27 Å. One Li lies 0.69 Å from a 4-fold site of Al, with 4 N at 1.87 to 2.34 Å, 1 S at 2.27 Å and 1 Al at 2.55 Å. Those two atoms are 2.27 Å apart.", "atoms_as_element_x_y_z_spin": ["S 0.00 0.08 1.13 0.11", "Li 0.00 -0.08 -1.13 0.06", "N 0.00 -1.95 -1.14 0.01", "N -1.77 1.06 -1.13 0.76", "N 1.77 1.06 -1.13 0.76", "Al 1.75 1.05 2.10 0.00", "Al -1.75 1.05 2.10 0.00", "Al 0.00 -1.97 2.06 0.01", "N 0.00 0.01 -3.47 0.02", "Al 0.00 -1.86 -2.96 0.00"]}, "spin_on_all_atoms_by_element": {"HSE06": {"Al": 0.03, "Li": 0.06, "N": 1.8, "S": 0.11}, "DD-PBE0": {"Al": 0.03, "Li": 0.06, "N": 1.79, "S": 0.12}, "r²SCAN": {"Al": 0.02, "Li": 0.06, "N": 1.79, "S": 0.13}, "PBEsol": {"Al": 0.06, "Li": 0.05, "N": 1.72, "S": 0.16}, "PBEsol on the mesh": {"Al": 0.07, "Li": 0.06, "N": 1.72, "S": 0.16}}, "isotopes": {"³³S": {"I": "3/2", "γ/2π_MHz/T": 3.272, "Q_barn": -0.0678, "natural_abundance_percent": 0.76, "tests_on_radicals": {"with s-like spin": {"all_electron_a_in_HSE06_MHz": 230, "VASP's_error_percent": {"HSE06": 1, "r²SCAN": -3, "PBEsol": 3}}, "with pure p spin": {"all_electron_a_in_HSE06_MHz": 34.3, "VASP's_error_percent": {"HSE06": -1, "r²SCAN": -18, "PBEsol": 18}}, "VASP's_error_in_b_in_HSE06_percent": 0}}, "⁷Li": {"I": "3/2", "γ/2π_MHz/T": 16.548, "Q_barn": -0.04, "natural_abundance_percent": 92.41, "tests_on_radicals": {"with s-like spin": {"all_electron_a_in_HSE06_MHz": 385, "VASP's_error_percent": {"HSE06": -5, "r²SCAN": -7, "PBEsol": -4}}}}, "¹⁴N": {"I": "1", "γ/2π_MHz/T": 3.078, "Q_barn": 0.02044, "natural_abundance_percent": 99.632, "tests_on_radicals": {"with s-like spin": {"all_electron_a_in_HSE06_MHz": 127, "VASP's_error_percent": {"HSE06": 2, "r²SCAN": 13, "PBEsol": 5}}, "with pure p spin": {"all_electron_a_in_HSE06_MHz": 26.2, "VASP's_error_percent": {"HSE06": 6, "r²SCAN": 67, "PBEsol": 22}}, "VASP's_error_in_b_in_HSE06_percent": 3}}, "²⁷Al": {"I": "5/2", "γ/2π_MHz/T": 11.103, "Q_barn": 0.1466, "natural_abundance_percent": 100.0, "tests_on_radicals": {"with s-like spin": {"all_electron_a_in_HSE06_MHz": 640, "VASP's_error_percent": {"HSE06": -1, "r²SCAN": -5, "PBEsol": 0}}, "with pure p spin": {"all_electron_a_in_HSE06_MHz": -118, "VASP's_error_percent": {"HSE06": 4, "r²SCAN": 11, "PBEsol": -4}}, "VASP's_error_in_b_in_HSE06_percent": 0}}}, "about_the_shells": "No symmetry was imposed on the runs. The approximate point group has those of the crystal's operations that keep the nearby atoms within 0.07 Å (0.2 Å in a flexible network, if its bonds match), and the main spins and their couplings within 15%, in HSE06 or on a mesh if one was run. Spins and tensors are averaged over it, since the supercell and its k-point often have less symmetry than the defect. Where they split like nuclei by more than that, the group found is too low. A shell is the nuclei of one element that lie about as far from the defect's middle and whose principal values match within about 5% of the largest, by symmetry or by chance. Its values are their mean, and its place, neighbours and axis are those of one of them. Only the defect's own atoms, those with the most spin and the most strongly coupled are given, and none that lies nearly as close to the defect's image in the next cell. The values are for one frozen structure, whose spin can be gathered on fewer atoms than ESR finds. A real centre that hops or tunnels between like distortions shows their average, and one on another of the host's sites may differ.", "approximate_point_group": "Cs", "shells": [{"nucleus": "³³S", "count": 1, "role": "the defect's own", "place_Å": "0.00 0.08 1.13", "from_the_nearest_atom_with_the_most_spin_Å": 3.03, "neighbours": "3 Al at 2.22 to 2.25 Å and 1 Li at 2.27 Å", "spin_on_each_atom": {"HSE06": 0.114, "DD-PBE0": 0.115, "r²SCAN": 0.129, "PBEsol": 0.163, "PBEsol on the mesh": 0.161}, "spin_in_its_sphere_in_HSE06": {"s": 0.012, "p": 0.078, "d": 0.001}, "isotropic_a_MHz": {"HSE06": 26.2, "DD-PBE0": 26.1, "r²SCAN": 30.4, "PBEsol": 29.2, "PBEsol on the mesh": 28.9}, "axial_b_MHz": {"HSE06": 4.6, "DD-PBE0": 4.64, "r²SCAN": 5.07, "PBEsol": 6.38, "PBEsol on the mesh": 6.19}, "principal_values_in_HSE06_MHz": [35.4, 23.4, 19.8], "axis_of_b_in_HSE06": "0.00 -0.25 0.97", "quadrupole_coupling_eQVzz/h_MHz": {"HSE06": -3.72, "DD-PBE0": -3.75, "r²SCAN": -3.96, "PBEsol": -5.3, "PBEsol on the mesh": -4.86}, "η_in_HSE06": 0.9}, {"nucleus": "⁷Li", "count": 1, "role": "the defect's own", "place_Å": "0.00 -0.08 -1.13", "from_the_nearest_atom_with_the_most_spin_Å": 2.1, "neighbours": "4 N at 1.87 to 2.34 Å, 1 S at 2.27 Å and 1 Al at 2.55 Å", "spin_on_each_atom": {"HSE06": 0.063, "DD-PBE0": 0.063, "r²SCAN": 0.056, "PBEsol": 0.054, "PBEsol on the mesh": 0.056}, "spin_in_its_sphere_in_HSE06": {"s": 0.002, "p": 0.006}, "isotropic_a_MHz": {"HSE06": 10.1, "DD-PBE0": 10.1, "PBEsol": 12.9, "PBEsol on the mesh": 14.1}, "axial_b_MHz": {"HSE06": 2.04, "DD-PBE0": 2.03, "r²SCAN": 1.93, "PBEsol": 1.47, "PBEsol on the mesh": 1.47}, "principal_values_in_HSE06_MHz": [14.1, 9.37, 6.67], "axis_of_b_in_HSE06": "1.00 0.00 0.00", "quadrupole_coupling_eQVzz/h_MHz": {"HSE06": 0.31, "DD-PBE0": 0.31, "r²SCAN": 0.3, "PBEsol": 0.29, "PBEsol on the mesh": 0.29}, "η_in_HSE06": 0.06}, {"nucleus": "¹⁴N", "count": 2, "role": "the one with the most spin in HSE06", "place_Å": "-1.77 1.06 -1.13", "neighbours": "3 Al at 1.89 to 1.93 Å and 1 Li at 2.10 Å", "spin_on_each_atom": {"HSE06": 0.756, "DD-PBE0": 0.753, "r²SCAN": 0.714, "PBEsol": 0.577, "PBEsol on the mesh": 0.583}, "spin_in_its_sphere_in_HSE06": {"s": 0.018, "p": 0.501}, "isotropic_a_MHz": {"HSE06": 11.2, "DD-PBE0": 10.9, "r²SCAN": 21.4, "PBEsol": 7.31, "PBEsol on the mesh": 7.21}, "core's_part_of_a_in_HSE06_MHz": -17.6, "axial_b_MHz": {"HSE06": 17.8, "DD-PBE0": 17.7, "r²SCAN": 17.1, "PBEsol": 13.3, "PBEsol on the mesh": 13.5}, "principal_values_in_HSE06_MHz": [46.8, -6.75, -6.45], "axis_of_b_in_HSE06": "0.79 -0.43 0.44", "quadrupole_coupling_eQVzz/h_MHz": {"HSE06": 5.45, "DD-PBE0": 5.44, "r²SCAN": 5.08, "PBEsol": 3.88, "PBEsol on the mesh": 3.98}, "η_in_HSE06": 0.04}, {"nucleus": "²⁷Al", "count": 4, "place_Å": "-3.16 -0.01 -0.43", "from_the_nearest_atom_with_the_most_spin_Å": 1.89, "neighbours": "4 N at 1.87 to 1.89 Å", "spin_on_each_atom": {"HSE06": -0.003, "DD-PBE0": -0.003, "r²SCAN": -0.004, "PBEsol": 0.0, "PBEsol on the mesh": 0.0}, "spin_in_its_sphere_in_HSE06": {"s": -0.003, "p": -0.005, "d": 0.004}, "isotropic_a_MHz": {"HSE06": -14.0, "DD-PBE0": -13.9, "r²SCAN": -13.9, "PBEsol": -10.8, "PBEsol on the mesh": -10.5}, "axial_b_MHz": {"HSE06": 0.43, "DD-PBE0": 0.43, "r²SCAN": 0.32, "PBEsol": 0.35, "PBEsol on the mesh": 0.33}, "principal_values_in_HSE06_MHz": [-14.5, -14.3, -13.1], "axis_of_b_in_HSE06": "0.71 0.53 -0.47", "quadrupole_coupling_eQVzz/h_MHz": {"HSE06": -3.62, "DD-PBE0": -3.62, "r²SCAN": -3.39, "PBEsol": -3.23, "PBEsol on the mesh": -3.17}, "η_in_HSE06": 0.8}, {"nucleus": "²⁷Al", "count": 2, "place_Å": "-1.58 0.94 -3.04", "from_the_nearest_atom_with_the_most_spin_Å": 1.93, "neighbours": "4 N at 1.86 to 1.93 Å", "spin_on_each_atom": {"HSE06": 0.004, "DD-PBE0": 0.004, "r²SCAN": 0.002, "PBEsol": 0.005, "PBEsol on the mesh": 0.005}, "spin_in_its_sphere_in_HSE06": {"s": -0.002, "p": -0.002, "d": 0.005}, "isotropic_a_MHz": {"HSE06": -11.3, "DD-PBE0": -11.2, "r²SCAN": -11.6, "PBEsol": -8.92, "PBEsol on the mesh": -8.81}, "axial_b_MHz": {"HSE06": 1.17, "DD-PBE0": 1.17, "r²SCAN": 1.02, "PBEsol": 0.92, "PBEsol on the mesh": 0.94}, "principal_values_in_HSE06_MHz": [-12.6, -12.3, -8.91], "axis_of_b_in_HSE06": "-0.22 0.15 0.96", "quadrupole_coupling_eQVzz/h_MHz": {"HSE06": 7.75, "DD-PBE0": 7.74, "r²SCAN": 7.15, "PBEsol": 6.36, "PBEsol on the mesh": 6.37}, "η_in_HSE06": 0.15}, {"nucleus": "¹⁴N", "count": 2, "place_Å": "-4.67 0.93 -1.05", "from_the_nearest_atom_with_the_most_spin_Å": 2.91, "neighbours": "4 Al at 1.88 to 1.90 Å", "spin_on_each_atom": {"HSE06": 0.041, "DD-PBE0": 0.041, "r²SCAN": 0.048, "PBEsol": 0.06, "PBEsol on the mesh": 0.052}, "spin_in_its_sphere_in_HSE06": {"s": 0.002, "p": 0.031}, "isotropic_a_MHz": {"HSE06": 1.43, "DD-PBE0": 1.4, "r²SCAN": 1.96, "PBEsol": 0.98, "PBEsol on the mesh": 1.07}, "core's_part_of_a_in_HSE06_MHz": -1.12, "axial_b_MHz": {"HSE06": 1.22, "DD-PBE0": 1.24, "r²SCAN": 1.41, "PBEsol": 1.63, "PBEsol on the mesh": 1.41}, "principal_values_in_HSE06_MHz": [3.88, 0.21, 0.2], "axis_of_b_in_HSE06": "1.00 0.02 -0.01", "quadrupole_coupling_eQVzz/h_MHz": {"HSE06": 0.12, "DD-PBE0": 0.12, "r²SCAN": 0.16, "PBEsol": 0.23, "PBEsol on the mesh": 0.17}, "η_in_HSE06": 0.57}, {"nucleus": "¹⁴N", "count": 2, "place_Å": "-3.12 3.63 -1.05", "from_the_nearest_atom_with_the_most_spin_Å": 2.91, "neighbours": "4 Al at 1.87 to 1.90 Å", "spin_on_each_atom": {"HSE06": 0.032, "DD-PBE0": 0.032, "r²SCAN": 0.036, "PBEsol": 0.036, "PBEsol on the mesh": 0.038}, "spin_in_its_sphere_in_HSE06": {"s": 0.001, "p": 0.024}, "isotropic_a_MHz": {"HSE06": 1.06, "DD-PBE0": 1.03, "r²SCAN": 1.35, "PBEsol": 0.49, "PBEsol on the mesh": 0.64}, "core's_part_of_a_in_HSE06_MHz": -0.87, "axial_b_MHz": {"HSE06": 0.96, "DD-PBE0": 0.96, "r²SCAN": 1.06, "PBEsol": 0.99, "PBEsol on the mesh": 1.02}, "principal_values_in_HSE06_MHz": [2.98, 0.1, 0.08], "axis_of_b_in_HSE06": "-0.48 0.88 0.00", "quadrupole_coupling_eQVzz/h_MHz": {"HSE06": 0.07, "DD-PBE0": 0.07, "r²SCAN": 0.07, "PBEsol": -0.01, "PBEsol on the mesh": 0.05}}, {"nucleus": "²⁷Al", "count": 2, "place_Å": "3.12 5.43 -0.45", "from_the_nearest_atom_with_the_most_spin_Å": 4.62, "neighbours": "4 N at 1.88 to 1.90 Å", "spin_on_each_atom": {"HSE06": 0.003, "DD-PBE0": 0.003, "r²SCAN": 0.003, "PBEsol": 0.003, "PBEsol on the mesh": 0.003}, "spin_in_its_sphere_in_HSE06": {"p": 0.002, "d": 0.001}, "isotropic_a_MHz": {"HSE06": 1.4, "DD-PBE0": 1.46, "r²SCAN": 1.7, "PBEsol": 1.51, "PBEsol on the mesh": 1.0}, "axial_b_MHz": {"HSE06": 0.48, "DD-PBE0": 0.48, "r²SCAN": 0.51, "PBEsol": 0.48, "PBEsol on the mesh": 0.52}, "principal_values_in_HSE06_MHz": [2.36, 0.95, 0.9], "axis_of_b_in_HSE06": "0.01 0.94 0.35", "quadrupole_coupling_eQVzz/h_MHz": {"HSE06": -2.05, "DD-PBE0": -2.05, "r²SCAN": -1.99, "PBEsol": -1.88, "PBEsol on the mesh": -1.77}, "η_in_HSE06": 0.89}], "agreement_between_methods": {"about": "Each is against HSE06. The overlap is 1 − Σ|s − s′|/Σ(|s| + |s′|) over all atoms, and is 1 where their spins are the same. The counts and the mean are over the shells above that have a principal value of 5 MHz or more in HSE06, and the mean is of the changes' sizes, in the principal value whose axis lies nearest to that of HSE06's largest. DD-PBE0 has nearly HSE06's share of exact exchange in this host, so their agreement is little test.", "DD-PBE0": {"overlap_of_the_atoms'_spins": 1.0, "shells_with_the_same_sign_of_a": "5 of 5", "same_strongest_shell": true, "mean_change_in_the_largest_principal_value_percent": 0}, "r²SCAN": {"overlap_of_the_atoms'_spins": 0.95, "shells_with_the_same_sign_of_a": "4 of 4", "same_strongest_shell": true, "mean_change_in_the_largest_principal_value_percent": 9}, "PBEsol": {"overlap_of_the_atoms'_spins": 0.82, "shells_with_the_same_sign_of_a": "5 of 5", "same_strongest_shell": false, "mean_change_in_the_largest_principal_value_percent": 20}}, "host_crystal": {"space_group": "P6_3mc", "primitive_cell_Å": ["3.1071 0.0000 0.0000", "-1.5536 2.6908 0.0000", "0.0000 0.0000 4.9789"], "supercell_matrix": [[-4, 0, 0], [1, -2, 2], [2, 5, 0]], "nearest_image_Å": 12.4}, "run_times": ["a rough start in PBEsol or PBEsol+U, an HSE06 relaxation, and the couplings in HSE06 and then in the three other methods, and in PBEsol on a mesh, in VASP (160 atoms): 3,994 s on 16 vCPUs (AMD EPYC)."]}